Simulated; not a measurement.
{"fragment": "cyclo[CH(O)CHCHCHCHCH]", "formula": "C6H6O", "face": "Rh(100)", "about": "Part of a network of reactions for the thermal atomic layer deposition of Rh on itself. The slab was cut from the crystal at rev-vdW-DF2's lattice (a = 3.811 Å), and is 7.6 Å thick, with its lowest 60% of atoms held. In rev-vdW-DF2 its surface energy is 14% above that of the lowest face that was tried, (111). In rev-vdW-DF2's tests of this slab with Cl, CO and an adatom, a finer k-mesh than the energies' moved an energy of adsorption by up to 0.01 eV (0.6%), a wider cell (where the site was the same) by 0.007 eV (0.4%), and more held layers by 0.02 eV (1.1%), where the percentages are of those energies' mean size.", "method": "Plane-wave PAW DFT. rev-vdW-DF2 made the structures and vibrations, from starts that learned potentials proposed, and r²SCAN+rVV10, optB88-vdW and RPBE are single points on those structures. optB88-vdW is close kin to rev-vdW-DF2, so their agreement shows little, and RPBE has no dispersion, so it binds large fragments too weakly. A star marks what is adsorbed. Each fragment is alone in its cell on a clean face, where a film that grows is crowded and rough. Energies are electronic, with no zero-point energy unless they say so. The slab is Rh80, with its lowest 48 atoms held, in a cell of 1.16 nm² by 25 Å, with a dipole correction. Its k-mesh is 2×2 shifted for structures and 3×3 for energies, which are extrapolated from a Gaussian smearing of 0.2 eV. Each energy had a search for lower electronic states. rev-vdW-DF2's also tested for a magnet, and the other methods have spin only where it found one. Free molecules and solids were relaxed in rev-vdW-DF2 too, in cells and meshes of their own, and each method has one cutoff for them and the slab. Atoms count as bonded within 1.22 times the sum of their covalent radii plus 0.1 Å, and hollows of different stacking aren't told apart. Wavenumbers are with the slab held still, so by the reduced mass the stretch of a bond to one of its atoms is too low, by up to about half where that atom is much the lighter.", "search": "The learned potential PET-MAD relaxed 112 starts, which were made by docking it at random sites. It then tried 96 changes to the lowest. Another learned potential relaxed 144 more starts. DFT relaxed 5 of the proposed structures.", "known_errors": ["Against 9 binding energies of H, O and small molecules on Ru, Rh and Ir, derived from measurements, the mean absolute error was 0.33 eV (29% of the mean size) in rev-vdW-DF2, 0.49 (43%) in r²SCAN+rVV10, 0.33 (29%) in optB88-vdW and 0.29 (25%) in RPBE. In rev-vdW-DF2, all of them were too strong. RPBE's error is mostly that of NH₃ and two alkanes, which it binds too weakly or not at all. In rev-vdW-DF2, 7 differences between them of over 0.2 eV (0.61 on average) were 25% off, and 100% had the right sign. So rev-vdW-DF2 missed our pass mark (0.2 eV and 25%, with differences under 50% off and 85% right in sign). Trends between faces are barely tested. No measured case had a halogen, a precursor or a large ligand, or was on Mo or a compound.", "A random 75 early fragments were searched again, about three times as hard and from another seed. In rev-vdW-DF2 that found a state over 0.1 eV lower (3% of a mean formation energy) in 6 of them, by at most 0.8 eV. The larger ones among them had had about 50 to 65 starts on PET-MAD, where later ones have 112."], "first_starts_that_became_something_else_on_PET-MAD": {"cyclo[C(O)CHCHCHCHCH]* + H*": 20, "cyclo[CCH(O)CHCHCHCH]* + H*": 6, "cyclo[CCHCHCH(O)CHCH]* + H*": 4, "cyclo[CCHCH(O)CHCHCH]* + H*": 4, "others": 10}, "formation_energy_eV": {"reaction": "H2O(g) + 6 CH4(g) → cyclo[CH(O)CHCHCHCHCH]* + 10 H2(g)", "rev-vdW-DF2": 4.86, "r²SCAN+rVV10": 5.33, "optB88-vdW": 4.89, "RPBE": 7.67, "range": "2.81 eV, 49% of their mean size (0.47 eV without RPBE)", "signs": "agree"}, "in_rev-vdW-DF2": {"bonded": "O to 2 Rh; C to 1 Rh (×2); C to 2 Rh (×3)", "bonds_to_the_slab_Å": {"O1–Rh(s)": [2.13, 2.13], "C4–Rh(s)": [2.06], "C6–Rh(s)": [2.35, 2.51], "C8–Rh(s)": [2.49, 2.5], "C10–Rh(s)": [2.35, 2.52], "C12–Rh(s)": [2.06]}, "own_bonds_Å": {"O1–C2": 1.47, "C2–C4": 1.52, "C4–C6": 1.46, "C6–C8": 1.44, "C8–C10": 1.44, "C2–C12": 1.52, "C10–C12": 1.46}, "bader_charge_e": -0.65, "bader_charges_e": {"O1": -0.91, "C2": 0.46, "C4": -0.09, "C6": -0.1, "C8": -0.09, "C10": -0.1, "C12": -0.09}, "work_function_eV": {"clean": 5.37, "with_it": 4.6}, "d_band_centre_of_the_bonded_atoms_when_clean_eV": -1.69, "largest_move_of_a_slab_atom_Å": 0.1, "wavenumbers_cm-1": "53 99 161 239 312 318 412 424 451 501 531 536 621 748 762 782 826 827 877 901 912 924 983 1064 1103 1131 1224 1226 1285 1327 1329 1379 1381 2824 2998 2998 3033 3035 3089", "poses_and_their_eV_above_it_on_the_structures_mesh": [["O to 2 Rh; C to 1 Rh (×2); C to 2 Rh (×3)", 0.0], ["O to 2 Rh; C to 1 Rh (×3); C to 2 Rh (×2)", 0.0], ["O to 2 Rh; C to 1 Rh (×5)", 0.21]], "structure_Å": "O1 0.00 0.00 1.65; C2 0.00 -1.30 2.33; H3 0.00 -1.02 3.41; C4 -1.26 -2.10 2.02; H5 -2.17 -1.64 2.42; C6 -1.25 -3.56 2.05; H7 -2.15 -4.05 2.43; C8 -0.01 -4.30 2.11; H9 -0.01 -5.29 2.57; C10 1.23 -3.57 2.05; H11 2.13 -4.06 2.43; C12 1.25 -2.11 2.02; H13 2.17 -1.65 2.42; Rh(s) -1.37 0.49 0.10; Rh(s) 1.37 0.49 0.10; Rh(s) -1.40 -2.17 -0.04; Rh(s) -1.36 -4.85 0.09; Rh(s) 1.36 -4.85 0.09; Rh(s) 1.40 -2.17 -0.04"}, "run_times": ["a search for a fragment's poses with the learned potential PET-MAD (93 atoms): 624 s on 16 vCPUs (Intel Xeon).", "relaxations with a learned potential, and not DFT (93 atoms): 27 s on one shared H100.", "rev-vdW-DF2 relaxation of a slab, 6 runs (80 to 93 atoms): 67 to 815 s each on 16 vCPUs (AMD EPYC, Intel Xeon).", "rev-vdW-DF2 single point on a slab, with a search for lower electronic states, 3 runs (80 to 93 atoms): 36 to 509 s each on 16 vCPUs (AMD EPYC).", "r²SCAN+rVV10 single point on a slab, with a search for lower electronic states, 2 runs (80 to 93 atoms): 157 to 175 s each on 16 vCPUs (AMD EPYC).", "optB88-vdW single point on a slab, with a search for lower electronic states, 2 runs (80 to 93 atoms): 80 to 129 s each on 16 vCPUs (AMD EPYC, Intel Xeon).", "RPBE single point on a slab, with a search for lower electronic states, 2 runs (80 to 93 atoms): 62 to 153 s each on 16 vCPUs (AMD EPYC, Intel Xeon).", "rev-vdW-DF2 force constants of an adsorbate by finite differences in the DFT code, 3 runs (93 atoms): 569 to 1,574 s each on 16 vCPUs (AMD EPYC, Intel Xeon)."]}